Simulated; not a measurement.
{"title": "The binding of Cu–S pairs in Mo", "host": {"structure": "body-centred cubic", "space_group": "Im-3m (229)", "sites_in_the_supercell": 108, "its_shortest_side_Å": 13.4}, "method": "Plane-wave PAW DFT in VASP 6.6.1, at 0 K and with no zero-point energy, in one periodic supercell of the ideal crystal. The learned potential PET-MAD proposed starts, and r²SCAN relaxed them. PBEsol and RPBE are single points on those structures, scaled to each one's own volume, and might themselves prefer others. All three share r²SCAN's corrections for a denser k-mesh and for elastic images. Relaxations were at a fixed lattice, at 420 eV on a 2×2×2 Γ-centred mesh. The pairs' began shaken, and any symmetry that they nearly ended with was then made exact. The guests' values are from final single points at 500 eV, on a 3×3×3 Γ-centred mesh, with Gaussian smearing of 0.2 eV extrapolated to none. The denser mesh is 5×5×5 Γ-centred, with r²SCAN's density held, so VASP warns of its stress and forces, which aren't used. The potential relaxed 24 placings of the pair, and r²SCAN 5 of those: the nearest few, and the potential's lowest. So a lower form, or a bound one further apart, can have been missed. Sites are compared without the correction for images, with a replaced atom going to the bulk. No run with a guest had spin.", "definitions": "A binding energy is the total energy of the two lone guests' cells, less that of the pair's cell and the perfect one, so it's positive where they attract. It's corrected for each cell's elastic energy with its periodic images, by point dipoles in an anisotropic continuum, from r²SCAN's stresses and stiffness in all three methods. Each guest is on the site that r²SCAN found lowest for it alone, of those listed as tried, and may shift in a pair. Only the lowest place of each sort is given, and another, such as a second kind of void, can lie within 0.03 eV. The host lacks only the atoms that the guests replace. No further vacancy, antisite or third guest takes part, and nothing precipitates, though any of those may lie far lower. Spins are collinear, with no spin–orbit coupling. A relaxation volume is that by which the free crystal would swell, and a moment is that in the atom's own sphere. A guest's neighbours are the host's atoms up to 0.35 Å beyond its nearest. A lone guest's offset of under 0.1 Å from its site may only be left from a shaken start.", "lab_check": "Pairs of two substitutional guests narrowly missed one of our marks against measurements. For five first-neighbour pairs of In in Cu and Ag, measured by perturbed angular correlation (tabulated by Baumvol et al., Phys. Rev. B 22, 5115), r²SCAN's mean error is 0.032 eV, or 29% of their mean binding, where the mark was 30%. But its mean error in their differences is 78% of the mean difference, where the mark was 70%. The sign is right in those five, and in five of six others of In in Ag (measured by Sternik and Królas). The sixth, In–Mn, attracts in the lab, while r²SCAN finds next to no binding. No other host, and no non-metal guest, was checked.", "known_errors": "The cell's size is probably the largest error. Going from 108 to 256 atoms moved r²SCAN's binding energy of the closest pair by 0.004 eV (2%) for Al–Al in Cu and 0.005 (10%) for Cu–Cu in Al, but by 0.08 (48%) for Ti–O in Al, whose greatest fell by 0.06 (60%). So one of under about 0.1 eV may be the cell's, even where the methods agree. Relaxing at the coarser settings can leave 0.02 eV, which is 20% of a weak binding of 0.1 eV. In five cases, denser meshes moved r²SCAN's by up to 0.024 eV (at most 14% of a case's largest), and the other two methods', with the shared correction, by up to 0.04 (at most 42%). In two, a higher cutoff with harder datasets moved them by up to 0.008 eV (5%). Those tests moved a lone guest's relaxation volume by up to 1.3 Å³ (20%). A harder search with the same potential, from another seed, found no lower pair in 6 of 6 cases. All these tests were in Al or Cu, but for one of the self-consistent mesh in Mo. Halving the smearing moves a binding energy by 0.005 eV on average (5% of a weak one), and by up to 0.025. No second code has repeated these values.", "host's_volume_per_atom_Å³": {"r²SCAN": 15.7, "PBEsol": 15.36, "RPBE": 16.04}, "lone_guests_in_r²SCAN": {"Cu": {"site": "in place of Mo", "neighbours_Å": "8 Mo at 2.75", "off_its_site_Å": 0.0, "Bader_charge": -0.39, "relaxation_volume_Å³": -3.0, "principal_elastic_dipoles_eV": [-5.0, -5.0, -5.0]}, "S": {"site": "in place of Mo", "other_sites_tried_eV_above_it": {"between the sites": 2.58}, "neighbours_Å": "4 Mo at 2.60, 4 Mo at 2.85", "off_its_site_Å": 0.2, "Bader_charge": -1.04, "relaxation_volume_Å³": -2.4, "principal_elastic_dipoles_eV": [-4.3, -4.1, -4.1]}}, "pairs": [{"distance_Å": 2.36, "binding_energy_eV": {"r²SCAN": 0.062, "PBEsol": -0.057, "RPBE": -0.016}, "of_which_the_corrections_eV": {"for_images": 0.002, "to_the_densest_mesh": -0.056}, "r²SCAN": {"their_sites'_distance_Å": 2.73, "shared_neighbours": 0, "change_in_relaxation_volume_Å³": 1.4, "host's_largest_move_Å": 0.07, "Cu": {"neighbours_Å": "1 Mo at 2.65, 3 Mo at 2.72, 3 Mo at 2.80", "off_its_site_Å": 0.12, "Bader_charge": -0.27}, "S": {"neighbours_Å": "3 Mo at 2.55", "off_its_site_Å": 0.49, "Bader_charge": -0.98}}}, {"distance_Å": 2.96, "binding_energy_eV": {"r²SCAN": 0.117, "PBEsol": 0.084, "RPBE": 0.098}, "of_which_the_corrections_eV": {"for_images": 0.003, "to_the_densest_mesh": -0.052}, "r²SCAN": {"their_sites'_distance_Å": 2.73, "shared_neighbours": 0, "change_in_relaxation_volume_Å³": 0.5, "host's_largest_move_Å": 0.06, "Cu": {"neighbours_Å": "3 Mo at 2.74, 3 Mo at 2.75, 1 Mo at 2.77", "off_its_site_Å": 0.02, "Bader_charge": -0.36}, "S": {"neighbours_Å": "1 Mo at 2.48, 3 Mo at 2.63, 3 Mo at 2.78", "off_its_site_Å": 0.25, "Bader_charge": -1.03}}}, {"distance_Å": 3.06, "binding_energy_eV": {"r²SCAN": 0.275, "PBEsol": 0.278, "RPBE": 0.235}, "of_which_the_corrections_eV": {"for_images": 0.005, "to_the_densest_mesh": -0.048}, "r²SCAN": {"their_sites'_distance_Å": 3.15, "shared_neighbours": 4, "change_in_relaxation_volume_Å³": -0.2, "host's_largest_move_Å": 0.06, "Cu": {"neighbours_Å": "4 Mo at 2.67, 4 Mo at 2.83, 1 Mo at 2.95", "off_its_site_Å": 0.17, "Bader_charge": -0.4}, "S": {"neighbours_Å": "4 Mo at 2.54, 4 Mo at 2.89", "off_its_site_Å": 0.26, "Bader_charge": -1.05}}}, {"distance_Å": 4.59, "binding_energy_eV": {"r²SCAN": 0.009, "PBEsol": 0.007, "RPBE": -0.014}, "of_which_the_corrections_eV": {"for_images": 0.005, "to_the_densest_mesh": -0.026}, "r²SCAN": {"their_sites'_distance_Å": 4.46, "shared_neighbours": 2, "change_in_relaxation_volume_Å³": -0.2, "host's_largest_move_Å": 0.06, "Cu": {"neighbours_Å": "2 Mo at 2.74, 4 Mo at 2.75, 2 Mo at 2.76, 2 Mo at 3.08", "off_its_site_Å": 0.02, "Bader_charge": -0.38}, "S": {"neighbours_Å": "2 Mo at 2.60, 4 Mo at 2.72, 2 Mo at 2.86", "off_its_site_Å": 0.15, "Bader_charge": -1.04}}}], "greatest_binding_energy_of_these_eV": {"r²SCAN": 0.275, "PBEsol": 0.278, "RPBE": 0.235}, "the_methods'_agreement": {"the_closest_form": "attracts in r²SCAN; repels in PBEsol; is within 0.02 eV of no binding in RPBE", "each_method's_lowest_form": "attracts in r²SCAN, PBEsol and RPBE", "methods_that_prefer_another_form_than_r²SCAN's_by_over_0.02_eV": "none"}, "pairing_constant": {"about": "The number of pairs over the product of the lone guests' numbers, all three counted per host atom, in a dilute solution at equilibrium. It's summed over the listed forms that bind, each by its number of orientations, and has no vibrational or magnetic entropy, so it's good only to an order of magnitude at best. It's less sure where a lone guest rattles on its site, as F does in Cu, whose 24 orientations could as well count as one. The guests may not move fast enough to reach it.", "log10_at_100_°C": {"r²SCAN": 3.7, "PBEsol": 3.8, "RPBE": 3.2}, "log10_at_400_°C": {"r²SCAN": 2.1, "PBEsol": 2.1, "RPBE": 1.8}}, "atoms_near_r²SCAN's_lowest_pair_Å": "Cu 0.00 0.00 0.00; S 0.00 0.00 -3.06; Mo 1.55 -1.55 -1.78; Mo -1.55 1.55 -1.78; Mo 1.55 1.55 -1.78; Mo -1.55 -1.55 -1.78; Mo 1.60 1.60 1.42; Mo -1.60 -1.60 1.42; Mo -1.60 1.60 1.42; Mo 1.60 -1.60 1.42; Mo -1.58 -1.58 -4.89; Mo 1.58 -1.58 -4.89; Mo -1.58 1.58 -4.89; Mo 1.58 1.58 -4.89; Mo 0.00 0.00 2.95; Mo 3.09 0.00 -0.17; Mo 0.00 3.09 -0.17; Mo 0.00 -3.09 -0.17; Mo -3.09 0.00 -0.17; Mo 0.00 -3.18 -3.34; Mo -3.18 0.00 -3.34; Mo 3.18 0.00 -3.34; Mo 0.00 3.18 -3.34", "doubts": ["Some of these results are doubtful; see the notes after them."], "notes_on_the_results": {"doubts": ["At 2.36 and 4.59 Å, the correction to the densest mesh is over half the size of r²SCAN's binding energy, and a denser one could change it again. The methods share that correction, so their agreement doesn't test it."]}, "run_times": ["a reference's energy against its size, by r²SCAN in VASP (1 atoms): 62 s on 32 vCPUs (AMD EPYC).", "a reference's energy against its size, by PBEsol in VASP (1 atoms): 46 s on 32 vCPUs (AMD EPYC).", "a reference's energy against its size, by RPBE in VASP (1 atoms): 48 s on 32 vCPUs (AMD EPYC).", "a relaxation by r²SCAN at the quick settings, in VASP, 11 runs (108 to 109 atoms): 2,053 to 39,574 s each on 32 vCPUs (AMD EPYC, Intel Xeon).", "the strained host, for its stiffness, by r²SCAN in VASP, 6 runs (1 atoms): 311 to 1,766 s each on 32 vCPUs (AMD EPYC).", "tests of the perfect cell for a distortion and a moment, by r²SCAN in VASP (108 atoms): 12,443 s on 32 vCPUs (AMD EPYC).", "a single point by r²SCAN at the final settings, and on a denser mesh with its density held, in VASP, 9 runs (108 to 109 atoms): 4,574 to 12,077 s each on 32 vCPUs (AMD EPYC, Intel Xeon).", "a search with the learned potential PET-MAD, 6 runs: 21 to 91 s each on 8 vCPUs (AMD EPYC, Intel Xeon).", "a single point by PBEsol at the final settings, in VASP, 7 runs (108 atoms): 833 to 3,461 s each on 32 vCPUs (AMD EPYC, Intel Xeon).", "a single point by RPBE at the final settings, in VASP, 7 runs (108 atoms): 1,198 to 2,293 s each on 32 vCPUs (AMD EPYC, Intel Xeon)."]}